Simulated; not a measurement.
{"formula": "WMo3Fe8", "space_group": "P3m1", "property": "magnetic moments under pressure", "method": {"name": "r²SCAN, from cells of slightly less and more volume with the shape and atoms relaxed, at 0 K", "program": "dft", "known_error": "In our tests of r²SCAN on three strongly magnetic metals, the net moment's fall with pressure was within 12% of the measured one in two of them, but three times too small in YFe₂, and in 29 crystals whose d ln m/d ln V was 1 or more, another meta-GGA found no magnetic order in half, and typically differed by a factor of two in the rest."}, "notes": ["The values leave out spin–orbit coupling.", "The remaining notes are on the crystal's structure and ground state.", "r²SCAN puts the magnetic metals Cr, Fe and Co too low in energy beside many of their compounds, so one that has been made can seem unstable, most of all where that element is among its competing phases.", "r²SCAN can give a metal moments that are too large, or that the real one lacks, and can choose the wrong order."], "structure": {"cell": {"a": 4.799, "c": 7.823}, "sites": [["W", "1a", 0, 0, 0], ["Mo", "1a", 0, 0, 0.3783], ["Mo", "1b", "1/3", "2/3", 0.4999], ["Mo", "1b", "1/3", "2/3", 0.8794], ["Fe", "1c", "2/3", "1/3", 0.4394], ["Fe", "1c", "2/3", "1/3", 0.9394], ["Fe", "3d", 0.497, 0.503, 0.1891], ["Fe", "3d", 0.8364, 0.1636, 0.6898]], "relaxed_in": "r²SCAN", "starting_structure": "a calculated one from the Alexandria database"}, "values": {"log_moment_slope_with_log_volume": 0.96, "hydrostatic_bulk_modulus_GPa": 206}, "ground_state": {"method": "r²SCAN", "program": "dft", "energy_above_hull_meV_per_atom": 140, "magnetic_order": "ferromagnetic"}, "notes_on_the_results": {"notes": ["With 2% less and more volume (steps of 0.02 in ln V), and the shape and atoms relaxed, in the same magnetic order, the pressure changes by +4.30 and −3.95 GPa, which is a bulk modulus of 206 GPa. Each 1% of volume changes a by 0.34% and c by 0.32%.", "The integral of the spin density's size, which is 2.00 μB per atom, changes by −1.96% when squeezed and by +1.87% when stretched, so d ln m/d ln V is 0.96. The net moment changes by −0.375 and +0.351 μB per formula unit."]}, "run_times": {"this_property": ["r²SCAN relaxation in a fixed cell, 5 runs (12 atoms, 756 k-points, spin-polarised): from 28 s (2 steps) to 58 s (3 steps) on 16 vCPUs, summing to 3.5 min."]}}